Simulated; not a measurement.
{"formula": "Ta2Se3S", "space_group": "P-6m2", "property": "surface energy and work function", "of": {"face": "(0 0 0 1)", "terminations": ["Se, with Ta at 1.68 Å, Se at 3.35 Å and S at 6.46 Å beneath it as cut", "Se, with Ta at 1.68 Å, Se at 3.35 Å, Se at 6.53 Å, Ta at 8.21 Å, Se at 9.89 Å and S at 13.00 Å beneath it as cut"]}, "method": {"name": "r²SCAN+rVV10 on a slab", "program": "dft", "known_error": "In our r²SCAN tests on four faces of Fe and Ni, work functions were 0.25 to 1.0 eV too low, and Fe's mean surface energy matched measurement; other magnets' are untested."}, "notes": ["The slab was started in the crystal's magnetic order, and no other was tried at the face.", "The surface stress is rough: in our test on one face of a metal, it went from 0.8 to 1.9 N/m with the mesh and the thickness.", "Layers, chains or molecules can stay where the learned potential left them, with forces under the limit, so the outer atoms' moves are unsure.", "The moments are sizes, for each element's outermost atoms, however deep those lie. Each is within a sphere whose radius is about 0.4 of its atom's shortest bond, so a change in that bond at the face changes the value by that alone.", "The cut breaks no bond between nearest neighbours.", "The slab's two sides differ, so its energy and stress are their means, and any pair of numbers is in the order of the terminations.", "The slab is bare and stoichiometric. A learned potential (PET-OMat) chose its cut and starting positions, from which r²SCAN+rVV10 relaxed it, with its middle held. A reconstruction may have been missed, and no other thickness was tried.", "The values leave out spin–orbit coupling.", "The remaining notes are on the crystal's structure and ground state.", "The magnetic orders were compared without spin–orbit coupling, which is strong on Ta, and can change which is lowest.", "r²SCAN+rVV10 can give a metal moments that are too large, or that the real one lacks, and can choose the wrong order."], "caution": "The crystal's structure or ground state is in some doubt; see the notes after the results.", "structure": {"cell": {"a": 3.42, "c": 25.694}, "sites": [["Ta", "1a", 0, 0, 0], ["Ta", "1b", 0, 0, 0.5], ["Ta", "2h", "1/3", "2/3", 0.2457], ["Se", "2g", 0, 0, 0.1805], ["Se", "2g", 0, 0, 0.311], ["Se", "2h", "1/3", "2/3", 0.4348], ["S", "2h", "1/3", "2/3", 0.0595]], "relaxed_in": "r²SCAN+rVV10", "starting_structure": "a calculated one from the Alexandria database", "slab": {"atoms": 12, "thickness_A": 25.7, "surface_cell": {"a": 3.42, "b": 3.42, "gamma": 120.0}}}, "values": {"mean_surface_energy_J_per_m2": 0.2, "cleavage_energy_meV_per_A2": 24.5, "work_function_eV": [5.52, 5.5], "mean_tensile_surface_stress_averaged_over_directions_N_per_m": -0.1, "outer_atoms_move_out_from_slab_middle_A": [{"Se": 0.01}, {"Se": 0.01}], "moment_within_spheres_of_topmost_atoms_μB": [{"Ta": 0.38}, {"Ta": 0.38}], "their_moment_within_spheres_in_the_crystal_μB": [{"Ta": 0.4}, {"Ta": 0.39}]}, "ground_state": {"method": "r²SCAN+rVV10", "program": "dft", "energy_above_hull_meV_per_atom": 10, "magnetic_order": "ferromagnetic", "kind_of_order_is_decided_in_this_method": false}, "notes_on_the_results": {"notes": ["Another cut of this face gives 0.2 J/m², as the mean of its two sides.", "The remaining notes are on the crystal's structure and ground state.", "The crystal's relaxation began in space group P3m1 with 12 atoms in the primitive cell, and ended within 0.03 Å of the higher symmetry of space group P-6m2.", "The magnetic order is undecided, since the lowest states are too close to rank with confidence."]}, "run_times": {"this_property": ["The learned potential PET-OMat, first guess at the structure, which DFT may not use (12 atoms): 12 s on 4 vCPUs (AMD EPYC).", "The learned potential PET-OMat, screening and relaxations of candidate slabs (at most 96 atoms, 13 faces): 2.4 min on 16 vCPUs (Intel Xeon).", "r²SCAN+rVV10 relaxation in a fixed cell, 2 runs (12 atoms, 121 k-points, spin-polarised, cell with vacuum): 23 s (4 steps) and 25 s (3 steps) on 16 vCPUs (Intel Xeon).", "r²SCAN+rVV10 single point, 3 runs (12 atoms, spin-polarised): from 18 s to 54 s (both of those: 256 k-points, cell with vacuum) on 16 vCPUs, summing to 98 s.", "Together these used 79 vCPU-minutes.", "These runs were for 2 cuts of its faces together."]}}